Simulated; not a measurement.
{"formula": "La2Pd3GaAl4", "space_group": "P-4m2", "property": "optical response and colour of a metal", "method": {"name": "r²SCAN", "program": "dft", "known_error": "In our tests on 21 metals, its reflectance near 633 nm missed the measured one by 4 percentage points in the median, but by 19 to 28 in copper, TiN and AuAl₂, and in an earlier test by 38 in VN."}, "notes": ["The spectrum is that of independent particles, without local fields or spin–orbit coupling. The free electrons' damping isn't calculated, but taken as 0.1 eV. The transitions between bands are smeared by 0.1 eV, and their lifetimes, which would smooth peaks and dips, are left out.", "A reflectance is a flat surface's at normal incidence, and the colour is that of its mirror reflection in daylight. They and ε are means over polarisations. The film is free-standing and has that mean ε, and the sunlight is AM1.5G. The sphere is far smaller than the wavelength, and a value for a range is a mean over photon energy.", "r²SCAN misplaces the f levels of La, so the transitions from or to them are unreliable.", "The lowest plasmon is taken as the first energy at which ε₁ rises through zero with an ε₂ under 2, or under 5 if that zero is sharp. The strongest peak of energy loss can lie far higher. Over 8 eV ε₁ often grazes zero, so the plasmon can be many eV wide, and another zero could have counted. Its energy hasn't been tested against measurement."], "structure": {"cell": {"a": 4.388, "c": 10.338}, "sites": [["La", "2g", 0, 0.5, 0.2465], ["Pd", "1a", 0, 0, 0], ["Pd", "2g", 0, 0.5, 0.6243], ["Ga", "1b", 0.5, 0.5, 0], ["Al", "1c", 0.5, 0.5, 0.5], ["Al", "1d", 0, 0, 0.5], ["Al", "2g", 0, 0.5, 0.8658]], "relaxed_in": "r²SCAN", "starting_structure": "a calculated one from the Alexandria database"}, "values": {"unscreened_plasma_energy_of_free_electrons_eV": 3.99, "least_unscreened_plasma_energy_over_polarisations_eV": 2.34, "polarisation_of_plasmon_and_onset": "across c", "lowest_plasmon_eV": 13.15, "interband_onset_eV": null, "reflectance_percent": {"450 nm": 52, "550 nm": 57, "633 nm": 58, "650 nm": 60}, "permittivity_at_633_nm": {"ε1": -5.8, "ε2": 15}, "interband_ε2": {"0.5 eV": 93, "0.75 eV": 48, "1 eV": 29, "1.25 eV": 23, "1.5 eV": 25, "2 eV": 15, "3 eV": 7.1, "5 eV": 7.1}, "plasmonic_quality_−ε1/ε2_at_633_nm": 0.39, "colour_CIELAB": {"L*": 80, "a*": -1, "b*": 5, "C*": 5}, "sunlight_absorbed_by_an_opaque_piece_percent": 38, "daylight_through_a_10_nm_film_percent": 30, "width_of_hyperbolic_range_eV": 0.0, "absorption_of_a_small_sphere_in_water_um2_per_um3": {"400 to 700 nm": 24, "700 to 1350 nm": 5.4}, "mean_interband_ε2_from_800_to_2500_nm": 39}, "ground_state": {"method": "r²SCAN", "program": "dft", "energy_above_hull_meV_per_atom": 47, "magnetic_order": "none"}, "notes_on_the_results": {"notes": ["The free electrons' plasma energy is 3.99 eV (4.6 across c and 2.3 along c). The plasmon is given for light polarised across c, where the crystal conducts best. That polarisation's ε₁ first rises through zero at 3.25 eV, but with an ε₂ of 7.6 that is too damped to count as a plasmon. The lowest zero that is sharp, or has little loss, is the plasmon at 13.15 eV.", "Up to 8 eV, the mean ε₂ of the transitions between bands has a local peak of 9.2 at 4.0 eV. For light polarised across c, the ε₂ of the transitions between bands is already over 1 at 0.3 eV, the lowest energy that is looked at, so no onset is given. A clear window, in which it stays under 1 just above the plasmon, is looked for only where the plasmon lies under 5 eV.", "At 633 nm, by axis, ε is −3.4 + 15i across c and −11 + 14i along c. Depending on the polarisation, it reflects 54% across c and 66% along c, a contrast of 12 points.", "The absorption of a small sphere of it in water has no strong, clear peak between 0.5 and 5 eV, but rises to 67 μm² per μm³ by 5 eV. The sphere's plasmon needs ε₁ near −3.5 and a small ε₂.", "From 2.98 eV to 3.24 eV, ε₁ is negative for one polarisation and positive for another, and that is the widest of several such stretches. But to count as hyperbolic it has to be larger in size than ε₂ in both, and no such range is 0.05 eV wide. Within that stretch it comes nearest at 3.11 eV, where ε is −0.79 + 6.9i across c and 0.92 + 8.6i along c."]}, "run_times": {"this_property": ["r²SCAN single point with independent-particle optics (10 atoms, 294 k-points, 147-point k-mesh for the optics, 151 bands, k·p interpolation between the k-points): 84 s on 4 vCPUs (AMD EPYC)."]}}